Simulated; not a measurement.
{"formula": "Fe5ZnGa2", "space_group": "I4/mmm", "property": "magnetic ground state among collinear orders", "method": {"name": "r²SCAN", "program": "dft", "known_error": "On metals of V to Ni other than oxides and halides in our tests, it told rightly whether a magnet has a net moment or is an antiferromagnet in 82 of 96, made strong magnets' net moments 14% too large on average, and gave moments to 13 of 22 that have no magnetic order. Its competing phases and elements may have used any of our builds. Put on one zero, their energies agreed within 0.13 meV per atom in nine of ten, but about one magnetic run in fifty ended in another state."}, "notes": ["The moments are spins alone, and a site's is that within a sphere whose radius is about 0.4 of its atom's shortest bond.", "A label such as Fe1 counts that element's sites, in the structure's order.", "Moments that are too large can reverse the polarisation's sign, as they do in iron.", "r²SCAN puts the magnetic metals Cr, Fe and Co too low in energy beside many of their compounds, so one that has been made can seem unstable, most of all where that element is among its competing phases.", "In our tests r²SCAN made most magnetic metals' net moments too large, a few by over half. A weak moment can be several times too large, and even a large one may not be real."], "caution": "Some of these results are doubtful; see the notes after them.", "structure": {"cell": {"a": 5.158, "c": 7.492}, "sites": [["Fe", "2a", 0, 0, 0], ["Fe", "8f", 0.25, 0.25, 0.25], ["Zn", "2b", 0, 0, 0.5], ["Ga", "4c", 0, 0.5, 0]], "relaxed_in": "r²SCAN", "starting_structure": "a calculated one from the Alexandria database"}, "values": {"magnetic_order": "ferromagnetic", "kind_of_order_is_decided_in_this_method": true, "net_moment_μB_per_formula_unit": 12.49, "magnetisation_T": 1.46, "site_moments_μB": {"Fe1": 2.66, "Fe2": 2.69, "Zn": -0.06, "Ga": -0.14}, "spin_polarisation_at_fermi_level_percent": -18, "list_of_orders": [{"order": "parallel spins", "energy_meV_per_magnetic_atom": 0}, {"order": "spins opposed in none of the Fe2–Fe2 pairs at 2.58 Å and half of the Fe1–Fe2 pairs at 2.62 Å", "energy_meV_per_magnetic_atom": 110}, {"order": "spins opposed in 1/4 of the Fe2–Fe2 pairs at 2.58 Å and 1/4 of the Fe1–Fe2 pairs at 2.62 Å", "energy_meV_per_magnetic_atom": 137}, {"order": "spins opposed in all of the Fe2–Fe2 pairs at 2.58 Å and half of the Fe1–Fe2 pairs at 2.62 Å", "energy_meV_per_magnetic_atom": 321}]}, "ground_state": {"method": "r²SCAN", "program": "dft", "energy_above_hull_meV_per_atom": 23}, "notes_on_the_results": {"notes": ["By their coarse meshes of k-points, the list's energies can be several meV off.", "The polarisation is averaged over about 0.1 eV, and is negative since it favours the minority spin.", "This is the lowest state found from 11 collinear starts. The list's distances and energies, per Fe, are from rougher runs with fewer k-points, on the structure relaxed from parallel spins. With the two compared states relaxed and with the full k-points, the best other state lies 101 meV per Fe higher. The list leaves out further states, from +192 up."]}}